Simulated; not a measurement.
{"conductor": "Rh (fcc)", "boundary": "Σ7 (321)[-111] symmetric tilt boundary", "disorientation_deg": 38.2, "guest": "Ti", "series": ["The resistance that guests add to the Σ7 (321)[-111] symmetric tilt boundary of Rh (fcc)", "The resistance that Ti adds to conductors' grain boundaries"], "method": "Landauer transmission at zero bias between two semi-infinite perfect crystals, from plane-wave PAW DFT in our DFT code, in r²SCAN, PBEsol and LAK (the meta-GGA of Lebeda, Aschebrock and Kümmel), all on one structure. The junction's potential comes from a slab of 96 atoms, with about 15 Å or more of each crystal, k-points that span 38 Å or more, a Gaussian smearing of 0.1 eV and no search for lower electronic states. Each crystal's potential comes from a bulk run of its own. The plane waves fade out smoothly around 450 eV in r²SCAN, 360 eV in PBEsol and 570 eV in LAK. The conductance per area, G, is averaged over the electrons' energies at 300 K, with the atoms at rest, and is summed over 426 inequivalent k-points in r²SCAN, which the program refined. With G₁ and G₂ the perfect crystals' ballistic conductances, the specific resistance is 1/G − (1/G₁ + 1/G₂)/2, a formula that takes the arriving electrons' directions to be randomised. 1 fΩ m² is 10⁻¹⁵ Ω m². Those sizes and methods are of the cell with 3.7 guests per nm². The clean boundary has the same cutoffs, in its own repeat.", "structure_found_by": "The clean boundary is flat, ordered and at 0 K. 1,778 trials on interatomic potentials, ranked by the learned potential PET-MAD, proposed its forms. r²SCAN relaxed the best in a periodic bicrystal, whose boundaries are about 12 Å apart, and this is the lowest that ended soundly, or the simplest that ties with it. It was then set between two perfect crystals at r²SCAN's lattice, which were held at the offset of that bicrystal's grains, and r²SCAN relaxed the 19 Å between them again, in a slab with about 7 Å or more of each. At 1.23 guests per nm², a learned potential proposed the guest's sites, r²SCAN relaxed 6 of them, and the lowest sound one was taken. Each denser cell starts from that site in a smaller repeat, with no new search, so it needn't be the lowest form at its coverage, and whether it would form wasn't calculated. Every cell was relaxed as a bicrystal with guests at one of its two boundaries, whose grains could part and slide, and then between perfect crystals as the clean one was. The guests are an ordered array, and not a random one. The dilute guest had no moment over 0.1 μB, so no cell has spin.", "tests": "On 15 ordered grain boundaries in 11 conductors, 25 Å of each crystal in the slab changed the resistance by at most 0.5%. Relaxing a region about 10 Å thicker around each of those boundaries changed its resistance by at most 2%. As a second code, SIESTA with TBtrans repeated 200 of our smaller ordered boundaries in PBEsol, on the same structures and by the same formula. Of those, 95 had a guest, and 183 were drawn at random. It gave no result on 2 more. Our DFT code's whole resistance differed from SIESTA's by a median 1.3%, and by at most 20%. In seven null tests, in which the guest was the host's own atom in a shaken supercell, the resistance came within 1.5% of the clean boundary's, and our margin for a real change is twice that. Without the refined run, what the guests add in the main method moved by a median 0.2% of the clean boundary's resistance, and by at most 3%, in 51 cells of 19 cases. A null test at copper's coherent twin was then 3.6% off, so without that run the margin is 7% at a boundary that reflects under a tenth.", "lab_check": "We found no usable measurement of what a known amount of an impurity adds to a boundary's resistance. On elemental metals' clean boundaries this method missed its lab check, as in earlier studies, since real polycrystals resisted up to several times as much.", "the_dilute_site": {"about": "In r²SCAN, PBEsol and RPBE, on r²SCAN's structures, scaled to each method's lattice, at a fixed length and at 0 K. A negative energy favours the boundary over the guest's lowest site in the bulk. In 20 tests, twice the area moved such an energy by about 0.04 eV on average (3 to 6% of the mean size), and by 0.2 eV at most. The lab check above isn't of these energies.", "sort": "in place of Rh", "distance_from_the_boundary's_plane_A": 1.81, "segregation_energy_eV": {"r²SCAN": -0.02, "PBEsol": -0.05, "RPBE": -0.03}}, "by_coverage": [{"guests_per_nm2": 1.23, "guests'_spacing_along_their_rows_and_between_those_A": [8.5, 9.6], "doubts": ["Some of these results are doubtful; see the notes after them."], "results": {"r²SCAN": {"specific_resistance_fOhm_m2": 0.535, "conductance_per_fOhm_m2": 1.033, "perfect_crystal's_ballistic_conductance_per_fOhm_m2": 2.31, "percent_of_channels_reflected": 55.3, "program's_estimate_of_the_k_sum's_error_in_the_conductance_percent": 0.8}, "PBEsol": {"specific_resistance_fOhm_m2": 0.539, "conductance_per_fOhm_m2": 1.027, "perfect_crystal's_ballistic_conductance_per_fOhm_m2": 2.3, "percent_of_channels_reflected": 55.3, "program's_estimate_of_the_k_sum's_error_in_the_conductance_percent": 0.9}, "LAK": {"specific_resistance_fOhm_m2": 0.525, "conductance_per_fOhm_m2": 1.047, "perfect_crystal's_ballistic_conductance_per_fOhm_m2": 2.33, "percent_of_channels_reflected": 55.0, "program's_estimate_of_the_k_sum's_error_in_the_conductance_percent": 0.9}}, "clean_boundary's_specific_resistance_fOhm_m2": {"r²SCAN": 0.503, "PBEsol": 0.507, "LAK": 0.495}, "added_resistance_fOhm_m2": {"r²SCAN": 0.031, "PBEsol": 0.032, "LAK": 0.031}, "added_as_percent_of_the_clean": {"r²SCAN": 6, "PBEsol": 6, "LAK": 6}, "agreement": "All 3 methods with a value have it raise the resistance, by 6%.", "in_r²SCAN": {"guest's_neighbours_within_1.25_times_its_shortest_bonds_A": {"Rh": [2.6, 2.62, 2.65, 2.67, 2.7, 2.72, 2.72, 2.73, 2.74, 2.78, 2.88, 3.04]}, "widening_over_the_clean_boundary_A": 0.01, "grains'_slide_from_the_start_A": 0.07, "largest_change_in_a_distance_under_3.5_A_from_the_start_A": 0.04, "guest's_Bader_charge_e": 1.56}, "notes_on_the_results": {"doubts": ["In r²SCAN and PBEsol and LAK this cell or the clean one lacks the second, refined self-consistent run, so their difference is less sure."]}}, {"guests_per_nm2": 3.7, "guests'_spacing_along_their_rows_and_between_those_A": [4.7, 5.8], "doubts": ["Some of these results are doubtful; see the notes after them."], "results": {"r²SCAN": {"specific_resistance_fOhm_m2": 0.63, "conductance_per_fOhm_m2": 0.9411, "perfect_crystal's_ballistic_conductance_per_fOhm_m2": 2.31, "percent_of_channels_reflected": 59.3, "program's_estimate_of_the_k_sum's_error_in_the_conductance_percent": 0.8}, "PBEsol": {"specific_resistance_fOhm_m2": 0.632, "conductance_per_fOhm_m2": 0.9362, "perfect_crystal's_ballistic_conductance_per_fOhm_m2": 2.29, "percent_of_channels_reflected": 59.2, "program's_estimate_of_the_k_sum's_error_in_the_conductance_percent": 0.9}, "LAK": {"specific_resistance_fOhm_m2": 0.624, "conductance_per_fOhm_m2": 0.9484, "perfect_crystal's_ballistic_conductance_per_fOhm_m2": 2.33, "percent_of_channels_reflected": 59.2, "program's_estimate_of_the_k_sum's_error_in_the_conductance_percent": 0.8}}, "clean_boundary's_specific_resistance_fOhm_m2": {"r²SCAN": 0.503, "PBEsol": 0.507, "LAK": 0.495}, "added_resistance_fOhm_m2": {"r²SCAN": 0.127, "PBEsol": 0.125, "LAK": 0.13}, "added_as_percent_of_the_clean": {"r²SCAN": 25, "PBEsol": 25, "LAK": 26}, "agreement": "All 3 methods with a value have it raise the resistance, by 25% to 26%.", "in_r²SCAN": {"guest's_neighbours_within_1.25_times_its_shortest_bonds_A": {"Rh": [2.58, 2.6, 2.71, 2.71, 2.72, 2.72, 2.75, 2.77, 2.78, 2.8, 2.95, 2.99]}, "widening_over_the_clean_boundary_A": 0.04, "grains'_slide_from_the_start_A": 0.29, "largest_change_in_a_distance_under_3.5_A_from_the_start_A": 0.16, "guest's_Bader_charge_e": 1.56}, "notes_on_the_results": {"doubts": ["In r²SCAN and PBEsol and LAK this cell or the clean one lacks the second, refined self-consistent run, so their difference is less sure."]}}], "the_boundary": {"about": "In r²SCAN, for the clean boundary in the periodic bicrystal. A bond joins atoms within 3.24 Å. An atom is disturbed if its neighbours lie, as a root mean square, over a tenth of the shortest bond from their places in either grain.", "lattice_constants_A": [3.801, 3.801, 3.801], "energy_J_m2": 1.349, "excess_volume_A3_per_A2": 0.25, "repeat's_area_A2": 27.0, "the_boundary's_plane_is": "a glide plane", "disturbed_atoms_per_nm2": 37.0, "net_bonds_missing_per_nm2": 22.2, "shortest_distances_A": {"bicrystal": {"Rh–Rh": 2.48}, "bulk": {"Rh–Rh": 2.69}}}, "structure_at_3.7_guests_per_nm2": {"guest's_place_among_the_atoms_between_counted_from_0": 14, "repeat_in_the_plane_A": [[4.3886, 4.1051, 0.0], [-2.1943, 4.1051, 0.0]], "lower_crystal": {"fills_the_heights_below_A": 3.171, "vectors_A": [[-2.1943, 4.1051, 0.0], [-4.3886, -4.1051, 0.0], [0.0, -2.639, 0.5079]], "atoms_A": [["Rh", 0.551, 3.364, 5.965]]}, "atoms_between_A": [["Rh", 0.548, 4.244, 3.416], ["Rh", 0.545, 1.6, 3.936], ["Rh", -1.637, 3.078, 4.45], ["Rh", 2.741, 4.539, 4.954], ["Rh", 0.548, 6.01, 5.433], ["Rh", 0.55, 3.365, 5.958], ["Rh", 0.548, 0.712, 6.479], ["Rh", 2.745, 6.303, 6.983], ["Rh", 2.729, 3.647, 7.478], ["Rh", 0.558, 5.115, 8.013], ["Rh", 0.584, 2.515, 8.519], ["Rh", -1.604, 3.956, 9.067], ["Rh", 2.775, 5.422, 9.486], ["Rh", 2.728, 2.773, 9.985], ["Ti", 0.566, 4.263, 10.684], ["Rh", 0.511, 1.705, 11.014], ["Rh", 2.546, 6.939, 11.602], ["Rh", 2.818, 4.494, 11.964], ["Rh", -0.772, 4.562, 13.022], ["Rh", 1.27, 2.972, 13.285], ["Rh", 1.407, 5.772, 13.78], ["Rh", 3.578, 4.241, 14.435], ["Rh", -0.836, 2.771, 14.896], ["Rh", 1.37, 1.344, 15.421], ["Rh", 1.368, 3.975, 15.888], ["Rh", 1.362, 6.592, 16.409], ["Rh", 3.553, 5.141, 16.936], ["Rh", -0.832, 3.68, 17.43], ["Rh", 1.361, 2.221, 17.941], ["Rh", 1.364, 4.856, 18.441], ["Rh", 3.549, 3.386, 18.963], ["Rh", -0.836, 1.924, 19.462], ["Rh", -0.836, 4.559, 19.957], ["Rh", 1.358, 3.093, 20.481], ["Rh", 1.356, 5.729, 20.978], ["Rh", 3.555, 4.266, 21.495]], "upper_crystal": {"fills_the_heights_above_A": 21.746, "vectors_A": [[2.1943, -4.1051, 0.0], [4.3886, 4.1051, 0.0], [0.0, 2.639, 0.5079]], "atoms_A": [["Rh", 1.361, 4.848, 18.444]]}}, "notes_on_the_results": {"doubts": ["In r²SCAN the guest hardly binds to this boundary, if at all, so it wouldn't gather there. Its site lies 1.8 Å from the plane."]}, "run_times": ["r²SCAN relaxation between two leads, in our DFT code (64 atoms): 12 s on one H200.", "r²SCAN relaxation of a bicrystal and its third vector, in our DFT code (144 atoms): 24 s on one H100.", "r²SCAN relaxation of a bicrystal and its third vector, in our DFT code (144 atoms): 113 s on 32 vCPUs (Intel Xeon).", "r²SCAN relaxation between two leads, in our DFT code (192 atoms): 25 s on one H100.", "r²SCAN transmission in our DFT code, in which at least one calculation stopped for want of memory (288 atoms): 908 s on 32 vCPUs (AMD EPYC).", "r²SCAN transmission in our DFT code, 2 runs (96 to 288 atoms): 62 to 365 s each on one H100.", "PBEsol transmission in our DFT code, 3 runs (96 to 288 atoms): 887 to 8,390 s each on 32 vCPUs (AMD EPYC 9755, Intel Xeon).", "LAK transmission in our DFT code, in which at least one calculation stopped for want of memory: 1,062 s on 32 vCPUs (AMD EPYC 9755).", "LAK transmission in our DFT code (288 atoms): 441 s on one H100.", "LAK transmission in our DFT code, 2 runs (96 atoms): 832 to 1,132 s each on 32 vCPUs (AMD EPYC 9755, Intel Xeon).", "r²SCAN relaxation of a bicrystal and its third vector, in our DFT code, 2 runs (48 atoms): 108 to 299 s each on 16 vCPUs (Intel Xeon, Intel Xeon Platinum 8259CL).", "r²SCAN relaxation between two leads, in our DFT code (64 atoms): 177 s on 32 vCPUs (AMD EPYC 9755).", "r²SCAN transmission in our DFT code (96 atoms): 1,228 s on 32 vCPUs (Intel Xeon)."]}